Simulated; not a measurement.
{"subject": "A step of wet etching: the Si–Sb bond of SiH₂(OH)–SbH₂, attacked in water by H₂O₂ with HF, as an oxidant, with 3 further water molecules", "context": "The cluster is a free molecule that stands for one site of antimony-doped silicon, with no lattice to hold it. The etchant is met in mixtures of HF and H₂O₂. Clusters and etchants are crossed systematically, so this needn't be a workable etch, and one step's rate isn't a film's etch rate.", "cluster_smiles": "O[SiH2:1][SbH2:2]", "etchant_smiles": "[OH:3][OH:4].F", "numbered_atoms": "1 is the centre, 2 leaves it, and 3 or an atom like it attacks, and parts from 4. Protons on N, O, S and halogens are free to move, so the names are of the starting forms.", "total_charge": 0, "method": {"search": "A learned potential (OrbMol-v2), with a correction for the solvent that we fitted to DFT, searched at random for the complexes, intermediates and saddles, with protons passing directly or by way of the other molecules. It kept only paths on which the named etchant breaks the named bond, though a water may bind the centre too, and which leave the cluster's other bonds whole. So an attack by another of the molecules, on another bond or on a capping group may be faster. Most of that search ran on a quicker network that we taught to copy the potential, which then refined the lowest. All structures are closed shells, so no path by way of radicals, or of the solid's own electrons and holes, was searched.", "structures_and_vibrations": "B3LYP-D4 in PySCF, in a C-PCM continuum of water with SMD's radii (but at least 2 Å for metals), then converged the lowest candidates, followed each saddle downhill to both its ends by relaxations in short steps, and gave the vibrations, by differences of its forces. Its basis is def2-SVP on H to F, and def2-TZVP on heavier atoms without the main groups' f functions, with diffuse functions on N, chalcogens and halogens. Every structure, vibration and energy here is from DFT or beyond. ", "energies": "Final energies are single points by PySCF, in the def2-TZVPD basis with density fitting, in SMD's continuum of water at 25 °C, with SMD18's radii for Br and I and at least 2 Å for each metal. Elements past Kr have def2's scalar-relativistic core potentials, and there is no other relativity, no spin–orbit coupling and no counterpoise correction. The second continuum is C-PCM, with 1.2 times the van der Waals radii (1.32 Å for H, and at least 2.4 Å for metals) and no surface tensions. The values in a vacuum are on the same structures. There most ions with two or more negative charges don't bind their last electrons, which only the basis holds in. CCSD(T) is a composite estimate of its basis limit in a vacuum, with ωB97M-V's solvation energy added: Hartree–Fock in quadruple zeta, MP2's correlation extrapolated from triple and quadruple zeta (both by PySCF), and Psi4's DLPNO-CCSD(T) less its local MP2 in triple zeta, with its normal cut-offs, but for a tight one on pairs and looser ones on triples. The bases are jun-cc-pV(n+d)Z for H, B to F and Al to Cl, cc-pwCVnZ for the d block, and aug-cc-pwCVnZ less its highest diffuse shell for the heavier p block, with core potentials from Cu on. The d block's outer cores and the heavier p block's d shells are correlated, and other cores are frozen. On 14 small reactions of ours, the local approximation was 0.014 eV (0.6% of their mean size) from canonical CCSD(T) on average, and at most 0.04 eV (3%), and bound every complex a little too weakly.", "charges_and_bond_orders": "Charges, Wiberg's bond orders (both in intrinsic atomic orbitals) and frontier levels are ωB97M-V's in SMD. Atoms are numbered by their lines in that point's own structure, and angles are in degrees.", "free_energies": "A free energy adds to each method's energy the zero-point and thermal terms of a rigid rotor and harmonic oscillator, with Grimme's free-rotor entropy for soft modes, at 1 mol/L. Each state is the lowest arrangement that was found for it, with no symmetry number or entropy of conformers, so values are for one bond. Changes of conformer and of hydrogen bonds, the moves of protons away from an intermediate's centre or within the reactants' and products' complexes, and a metal's uptake of water are all taken to be fast.", "barriers_and_rates": "The barrier is the largest rise in free energy along the path, from the separate reactants, their complex, or any intermediate that is reached before that rise's top. B3LYP-D4, with estimated thermal terms, judges which minima off the path are so reached. But where such a minimum seemed deep enough to raise the barrier, and its way in lay within about 30 kJ/mol of that top, ωB97M-V at 25 °C settles it for all methods. Every method's barrier is along the path that is lowest by ωB97M-V, which needn't be its own lowest. Rates are Eyring's, with no tunnelling or recrossing. The continuum is that of pure water at 25 °C at every temperature, which is a rough stand-in for a hot or concentrated bath, and its own entropy is counted in the energy. Bringing molecules together costs a gas's entropy here, so a barrier from the separate reactants probably grows too fast with temperature, by roughly 15 kJ/mol in 100 K, and these rates give no reliable activation energy."}, "known_errors": "These calculations missed their check against measurements, in every method. On 31 measured rates of molecules in water, ωB97M-V's barriers are 13 kJ/mol (17%) off on average, which is over a hundredfold in rate. It orders 49 of 53 clearly different pairs of molecules' rates rightly, but its differences are about as far off as the measured ones are large. Against 19 etch rates of Si, Ge and their compounds, each taken as one site's barrier, it's 27 kJ/mol (30%) off, and orders only 16 of 21 clear pairs rightly, so it doesn't predict selectivities. Its 22 activation energies are 30 kJ/mol (51%) too low on average. No molecule tested an oxidation, fluoride's attack on Si, or any bond of Si or Ge but Si–O, and nothing tested HfO₂, ZrO₂, a low-k film or any III–V compound but AlN. In our oxidations by peroxides, ωB97M-V is on average 14 kJ/mol (about 12% of the barrier) above CCSD(T) at 100 highest saddles whose O–O is over 1.7 Å, by up to 49, but on average level with it at 292 shorter ones. So a barrier with a long O–O is probably too high, and its choice between two mechanisms with unlike O–O lengths is unreliable. The products' complex is the lowest oxidised form that was found, which may lie further steps beyond the last saddle. In our own tests, three new searches in place of the one, with an earlier and less thorough way of following them up, moved 102 barriers by 4 kJ/mol (6%) on average, 13 of them by over 10, and by at most 26. Converging and vibrating the structures again in a triple-zeta basis on every atom moved 21 smaller cases' barriers by 1.2 kJ/mol (1.4%) on average, and by at most 4. The forces leave out the grid's response. Adding it, on a finer grid, moved 34 structures' free energies by 0.3 kJ/mol on average (0.4% of a typical barrier), and by at most 3.", "separate_reactants": {"about": "The zero of every level is the cluster alone at 1 mol/L, and the etchant together with its waters at 1 mol/L, each in the continuum. That leaves out the coming together of HF and H₂O₂ from a dilute bath, whose free energy is +10 kJ/mol by ωB97M-V at 1 mol/L, from three waters round each.", "cluster": {"centre": "Si2", "centre's_charge": 0.86, "centre's_neighbours": [{"atoms": "Si2–Sb3", "group": "SbH₂, which leaves", "length_ang": 2.596, "bond_order": 0.99, "charge": 0.19}, {"atoms": "Si2–O1", "group": "OH", "length_ang": 1.67, "bond_order": 0.74, "charge": -0.91, "hydrogen_bonds_accepted": 0, "angle_from_the_leaving_atom": 115}, {"atoms": "Si2–H5", "group": "H", "length_ang": 1.489, "bond_order": 0.9, "charge": -0.18, "angle_from_the_leaving_atom": 109}, {"atoms": "Si2–H6", "group": "H", "length_ang": 1.483, "bond_order": 0.92, "charge": -0.16, "angle_from_the_leaving_atom": 111}], "highest_filled_eV": -8.729, "lowest_empty_eV": 1.001}, "etchant_with_its_waters": {"molecules": "H₂O₂ + HF + 3 H₂O", "highest_filled_eV": -10.851}}, "mechanism": "oxidation in one step", "lowest_path_found": [{"point": "the reactants' complex", "molecules": "SbSiH₅O + H₂O₂ + HF + 3 H₂O", "free_energy_at_25_C_kJ_per_mol": {"ωB97M-V": 19.6, "PBE0-D3(BJ)": 11.6, "r²SCAN-D4": 12.7, "LC-ωPBE-D3(BJ)": 17.4, "ωB97M-V in C-PCM": 22.4}, "energy_without_thermal_terms_by_ωB97M-V_kJ_per_mol": -31.3, "centre": "Si2", "centre's_charge": 0.85, "centre's_neighbours": [{"atoms": "Si2–Sb3", "group": "SbH₂, which leaves", "length_ang": 2.6, "bond_order": 0.98, "charge": 0.21}, {"atoms": "Si2–O1", "group": "OH", "length_ang": 1.666, "bond_order": 0.73, "charge": -0.89, "hydrogen_bonds_accepted": 1, "angle_from_the_leaving_atom": 115}, {"atoms": "Si2–H11", "group": "H", "length_ang": 1.483, "bond_order": 0.93, "charge": -0.16, "angle_from_the_leaving_atom": 110}, {"atoms": "Si2–H12", "group": "H", "length_ang": 1.488, "bond_order": 0.91, "charge": -0.17, "angle_from_the_leaving_atom": 109}], "imaginary_modes_counted_as_real_per_cm": ["30i"]}, {"point": "saddle 1", "what": "Between the two ends of its descents, Si2–O5 forms, Sb3–O5 forms, Si2–Sb3 breaks, O4–O5 breaks, H10 moves from O1 to O4, H16 moves from O5 to F6 and H19 moves from O7 to O1.", "unstable_mode_per_cm": "205i", "that_mode_mostly_changes": ["O4–O5", "Sb3–O5", "Si2–O5"], "free_energy_at_25_C_kJ_per_mol": {"ωB97M-V": 91.4, "PBE0-D3(BJ)": 81.0, "r²SCAN-D4": 57.4, "LC-ωPBE-D3(BJ)": 103.3, "ωB97M-V in C-PCM": 94.4}, "energy_without_thermal_terms_by_ωB97M-V_kJ_per_mol": 34.5, "centre": "Si2", "centre's_charge": 1.0, "centre's_neighbours": [{"atoms": "Si2–Sb3", "group": "SbH₂, which leaves", "length_ang": 2.742, "bond_order": 0.73, "charge": 0.02}, {"atoms": "Si2–O1", "group": "OH", "length_ang": 1.737, "bond_order": 0.61, "charge": -0.87, "hydrogen_bonds_accepted": 1, "angle_from_the_leaving_atom": 146}, {"atoms": "Si2–O5", "group": "O(O)", "length_ang": 1.808, "bond_order": 0.5, "charge": -0.51, "hydrogen_bonds_accepted": 1, "angle_from_the_leaving_atom": 78}, {"atoms": "Si2–H11", "group": "H", "length_ang": 1.484, "bond_order": 0.89, "charge": -0.2, "angle_from_the_leaving_atom": 107}, {"atoms": "Si2–H12", "group": "H", "length_ang": 1.511, "bond_order": 0.81, "charge": -0.24, "angle_from_the_leaving_atom": 84}], "other_changing_bonds": [{"atoms": "Sb3–O5", "length_ang": 2.966, "bond_order": 0.09}, {"atoms": "O4–O5", "length_ang": 1.546, "bond_order": 0.89}, {"atoms": "O5–H16", "length_ang": 1.444, "bond_order": 0.23}, {"atoms": "F6–H16", "length_ang": 1.005, "bond_order": 0.58}, {"atoms": "O7–H19", "length_ang": 1.025, "bond_order": 0.66}]}, {"point": "the products' complex", "molecules": "SiH₄O₂ + SbH₄OF + 3 H₂O", "free_energy_at_25_C_kJ_per_mol": {"ωB97M-V": -434.4, "PBE0-D3(BJ)": -410.3, "r²SCAN-D4": -425.5, "LC-ωPBE-D3(BJ)": -427.1, "ωB97M-V in C-PCM": -426.9}, "energy_without_thermal_terms_by_ωB97M-V_kJ_per_mol": -489.3, "centre": "Si2", "centre's_charge": 1.38, "centre's_neighbours": [{"atoms": "Si2–Sb3", "group": "SbH₂(F)(O), which leaves", "length_ang": 4.509, "bond_order": 0, "charge": 0.88}, {"atoms": "Si2–O1", "group": "OH", "length_ang": 1.643, "bond_order": 0.78, "charge": -0.95, "hydrogen_bonds_accepted": 0}, {"atoms": "Si2–O9", "group": "OH", "length_ang": 1.643, "bond_order": 0.77, "charge": -0.95, "hydrogen_bonds_accepted": 0}, {"atoms": "Si2–H11", "group": "H", "length_ang": 1.479, "bond_order": 0.88, "charge": -0.2}, {"atoms": "Si2–H12", "group": "H", "length_ang": 1.484, "bond_order": 0.86, "charge": -0.23}]}], "barrier": {"at_25_C_kJ_per_mol": {"ωB97M-V": 91.4, "PBE0-D3(BJ)": 81.0, "r²SCAN-D4": 57.4, "LC-ωPBE-D3(BJ)": 103.3, "ωB97M-V in C-PCM": 94.4}, "range_over_the_methods_kJ_per_mol": 45.9, "that_range_as_percent_of_ωB97M-V's_barrier": 50, "by_ωB97M-V_it_runs": "from the separate reactants to saddle 1", "its_parts_by_ωB97M-V_kJ_per_mol": {"energy_in_a_vacuum": 17.1, "the_continuum": 17.4, "zero_point_energy": 3.5, "thermal_enthalpy": -1.3, "minus_T_times_entropy": 54.7}, "the_same_rise_by_the_structures'_B3LYP-D4_kJ_per_mol": 84.4}, "rates": [{"celsius": 25, "barrier_by_ωB97M-V_kJ_per_mol": 91.4, "log10_of_the_rate_per_second_with_1_mol_per_L_of_etchant_with_its_parts_together": {"ωB97M-V": -3.2, "PBE0-D3(BJ)": -1.4, "r²SCAN-D4": 2.7, "LC-ωPBE-D3(BJ)": -5.3, "ωB97M-V in C-PCM": -3.7}}, {"celsius": 80, "barrier_by_ωB97M-V_kJ_per_mol": 101.9, "log10_of_the_rate_per_second_with_1_mol_per_L_of_etchant_with_its_parts_together": {"ωB97M-V": -2.2, "PBE0-D3(BJ)": -0.7, "r²SCAN-D4": 2.8, "LC-ωPBE-D3(BJ)": -4.0, "ωB97M-V in C-PCM": -2.7}}], "another_path": {"mechanism": "oxidation in several steps", "points": ["the reactants' complex", {"point": "saddle 2", "what": "Between the two ends of its descents, Si2–O5 forms and H16 moves from O5 to F6.", "unstable_mode_per_cm": "205i", "that_mode_mostly_changes": ["F6–H16", "O5–H16", "Si2–O5"], "free_energy_at_25_C_kJ_per_mol": {"ωB97M-V": 75.8, "PBE0-D3(BJ)": 69.7, "r²SCAN-D4": 59.3, "LC-ωPBE-D3(BJ)": 74.6, "ωB97M-V in C-PCM": 75.7}, "energy_without_thermal_terms_by_ωB97M-V_kJ_per_mol": 21.1, "centre": "Si2", "centre's_charge": 0.89, "centre's_neighbours": [{"atoms": "Si2–Sb3", "group": "SbH₂, which leaves", "length_ang": 2.621, "bond_order": 0.93, "charge": 0.13}, {"atoms": "Si2–O1", "group": "OH", "length_ang": 1.716, "bond_order": 0.65, "charge": -0.85, "hydrogen_bonds_accepted": 1, "angle_from_the_leaving_atom": 119}, {"atoms": "Si2–O5", "group": "OH(O)", "length_ang": 2.049, "bond_order": 0.29, "charge": -0.45, "hydrogen_bonds_accepted": 0, "angle_from_the_leaving_atom": 84}, {"atoms": "Si2–H11", "group": "H", "length_ang": 1.486, "bond_order": 0.88, "charge": -0.2, "angle_from_the_leaving_atom": 123}, {"atoms": "Si2–H12", "group": "H", "length_ang": 1.525, "bond_order": 0.82, "charge": -0.26, "angle_from_the_leaving_atom": 94}], "other_changing_bonds": [{"atoms": "O5–H16", "length_ang": 1.195, "bond_order": 0.43}, {"atoms": "F6–H16", "length_ang": 1.156, "bond_order": 0.39}]}, {"point": "intermediate 1", "what": "an adduct", "molecules": "SbSiH₆O₃⁻ + HF + H₃O⁺ + 2 H₂O", "free_energy_at_25_C_kJ_per_mol": {"ωB97M-V": 73.7, "PBE0-D3(BJ)": 68.0, "r²SCAN-D4": 57.0, "LC-ωPBE-D3(BJ)": 75.3, "ωB97M-V in C-PCM": 76.1}, "energy_without_thermal_terms_by_ωB97M-V_kJ_per_mol": 14.0, "centre": "Si2", "centre's_charge": 0.93, "centre's_neighbours": [{"atoms": "Si2–Sb3", "group": "SbH₂, which leaves", "length_ang": 2.637, "bond_order": 0.89, "charge": 0.09}, {"atoms": "Si2–O1", "group": "OH", "length_ang": 1.726, "bond_order": 0.63, "charge": -0.85, "hydrogen_bonds_accepted": 1, "angle_from_the_leaving_atom": 119}, {"atoms": "Si2–O5", "group": "O(O)", "length_ang": 1.907, "bond_order": 0.38, "charge": -0.49, "hydrogen_bonds_accepted": 1, "angle_from_the_leaving_atom": 85}, {"atoms": "Si2–H11", "group": "H", "length_ang": 1.491, "bond_order": 0.86, "charge": -0.21, "angle_from_the_leaving_atom": 124}, {"atoms": "Si2–H12", "group": "H", "length_ang": 1.535, "bond_order": 0.79, "charge": -0.27, "angle_from_the_leaving_atom": 90}]}, {"point": "saddle 3", "what": "Between the two ends of its descents, Sb3–O5 forms, Si2–Sb3 breaks, O4–O5 breaks, H18 moves from O7 to O9 and H22 moves from O9 to O4.", "unstable_mode_per_cm": "508i", "that_mode_mostly_changes": ["O4–O5", "Sb3–O5"], "free_energy_at_25_C_kJ_per_mol": {"ωB97M-V": 101.1, "PBE0-D3(BJ)": 83.5, "r²SCAN-D4": 48.7, "LC-ωPBE-D3(BJ)": 119.2, "ωB97M-V in C-PCM": 98.9}, "energy_without_thermal_terms_by_ωB97M-V_kJ_per_mol": 46.6, "centre": "Si2", "centre's_charge": 1.03, "centre's_neighbours": [{"atoms": "Si2–Sb3", "group": "SbH₂, which leaves", "length_ang": 2.739, "bond_order": 0.71, "charge": 0.09}, {"atoms": "Si2–O1", "group": "OH", "length_ang": 1.719, "bond_order": 0.63, "charge": -0.85, "hydrogen_bonds_accepted": 1, "angle_from_the_leaving_atom": 127}, {"atoms": "Si2–O5", "group": "O(O)", "length_ang": 1.766, "bond_order": 0.52, "charge": -0.54, "hydrogen_bonds_accepted": 1, "angle_from_the_leaving_atom": 77}, {"atoms": "Si2–H11", "group": "H", "length_ang": 1.489, "bond_order": 0.86, "charge": -0.22, "angle_from_the_leaving_atom": 120}, {"atoms": "Si2–H12", "group": "H", "length_ang": 1.524, "bond_order": 0.79, "charge": -0.26, "angle_from_the_leaving_atom": 83}], "other_changing_bonds": [{"atoms": "Sb3–O5", "length_ang": 2.914, "bond_order": 0.14}, {"atoms": "O4–O5", "length_ang": 1.633, "bond_order": 0.81}, {"atoms": "O7–H18", "length_ang": 1.032, "bond_order": 0.64}, {"atoms": "O9–H18", "length_ang": 1.527, "bond_order": 0.19}]}, "the products' complex"], "barrier_at_25_C_kJ_per_mol": {"ωB97M-V": 101.1, "PBE0-D3(BJ)": 83.5, "r²SCAN-D4": 59.3, "LC-ωPBE-D3(BJ)": 119.2, "ωB97M-V in C-PCM": 98.9}}, "a_third_path": {"mechanism": "oxidation in several steps", "points": ["the reactants' complex", {"point": "saddle 4", "what": "Between the two ends of its descents, Si2–O5 forms, H15 moves from F6 to O8, H16 moves from O5 to F6, H18 moves from O8 to O7 and H19 moves from O7 to O1.", "unstable_mode_per_cm": "510i", "that_mode_mostly_changes": ["O1–H19", "O7–H19"], "free_energy_at_25_C_kJ_per_mol": {"ωB97M-V": 79.7, "PBE0-D3(BJ)": 73.5, "r²SCAN-D4": 60.5, "LC-ωPBE-D3(BJ)": 79.6, "ωB97M-V in C-PCM": 79.0}, "energy_without_thermal_terms_by_ωB97M-V_kJ_per_mol": 36.4, "centre": "Si2", "centre's_charge": 0.9, "centre's_neighbours": [{"atoms": "Si2–Sb3", "group": "SbH₂, which leaves", "length_ang": 2.638, "bond_order": 0.89, "charge": 0.1}, {"atoms": "Si2–O1", "group": "OH", "length_ang": 1.742, "bond_order": 0.6, "charge": -0.79, "hydrogen_bonds_accepted": 1, "angle_from_the_leaving_atom": 118}, {"atoms": "Si2–O5", "group": "O(O)", "length_ang": 1.935, "bond_order": 0.37, "charge": -0.48, "hydrogen_bonds_accepted": 1, "angle_from_the_leaving_atom": 84}, {"atoms": "Si2–H11", "group": "H", "length_ang": 1.487, "bond_order": 0.88, "charge": -0.19, "angle_from_the_leaving_atom": 127}, {"atoms": "Si2–H12", "group": "H", "length_ang": 1.527, "bond_order": 0.8, "charge": -0.26, "angle_from_the_leaving_atom": 90}], "other_changing_bonds": [{"atoms": "O1–H19", "length_ang": 1.246, "bond_order": 0.38}, {"atoms": "O5–H16", "length_ang": 1.334, "bond_order": 0.32}, {"atoms": "F6–H16", "length_ang": 1.054, "bond_order": 0.5}, {"atoms": "O7–H18", "length_ang": 1.023, "bond_order": 0.66}, {"atoms": "O7–H19", "length_ang": 1.173, "bond_order": 0.45}, {"atoms": "O8–H18", "length_ang": 1.563, "bond_order": 0.17}]}, {"point": "intermediate 2", "what": "an adduct", "molecules": "SbSiH₇O₃ + HF + 3 H₂O", "free_energy_at_25_C_kJ_per_mol": {"ωB97M-V": 41.5, "PBE0-D3(BJ)": 44.4, "r²SCAN-D4": 45.2, "LC-ωPBE-D3(BJ)": 40.5, "ωB97M-V in C-PCM": 46.2}, "energy_without_thermal_terms_by_ωB97M-V_kJ_per_mol": -0.3, "centre": "Si2", "centre's_charge": 0.81, "centre's_neighbours": [{"atoms": "Si2–Sb3", "group": "SbH₂, which leaves", "length_ang": 2.604, "bond_order": 0.97, "charge": 0.18}, {"atoms": "Si2–O1", "group": "OH₂", "length_ang": 2.233, "bond_order": 0.24, "charge": -0.73, "hydrogen_bonds_accepted": 0, "angle_from_the_leaving_atom": 88}, {"atoms": "Si2–O5", "group": "O(O)", "length_ang": 1.778, "bond_order": 0.54, "charge": -0.52, "hydrogen_bonds_accepted": 1, "angle_from_the_leaving_atom": 101}, {"atoms": "Si2–H11", "group": "H", "length_ang": 1.479, "bond_order": 0.9, "charge": -0.16, "angle_from_the_leaving_atom": 121}, {"atoms": "Si2–H12", "group": "H", "length_ang": 1.478, "bond_order": 0.91, "charge": -0.17, "angle_from_the_leaving_atom": 116}]}, {"point": "saddle 5", "what": "Between the two ends of its descents, Sb3–O4 forms, Si2–Sb3 breaks, O4–O5 breaks, H16 moves from O9 to O5, H17 moves from O1 to F6 and H22 moves from O8 to O9.", "unstable_mode_per_cm": "499i", "that_mode_mostly_changes": ["O4–O5", "Sb3–O4"], "free_energy_at_25_C_kJ_per_mol": {"ωB97M-V": 103.2, "PBE0-D3(BJ)": 83.9, "r²SCAN-D4": 48.4, "LC-ωPBE-D3(BJ)": 120.4, "ωB97M-V in C-PCM": 106.3}, "energy_without_thermal_terms_by_ωB97M-V_kJ_per_mol": 52.7, "centre": "Si2", "centre's_charge": 1.0, "centre's_neighbours": [{"atoms": "Si2–Sb3", "group": "SbH₂, which leaves", "length_ang": 2.779, "bond_order": 0.67, "charge": 0.11}, {"atoms": "Si2–O1", "group": "OH", "length_ang": 1.796, "bond_order": 0.51, "charge": -0.83, "hydrogen_bonds_accepted": 1, "angle_from_the_leaving_atom": 86}, {"atoms": "Si2–O4", "group": "O(O)", "length_ang": 1.752, "bond_order": 0.57, "charge": -0.56, "hydrogen_bonds_accepted": 1, "angle_from_the_leaving_atom": 73}, {"atoms": "Si2–H11", "group": "H", "length_ang": 1.482, "bond_order": 0.9, "charge": -0.19, "angle_from_the_leaving_atom": 115}, {"atoms": "Si2–H12", "group": "H", "length_ang": 1.486, "bond_order": 0.88, "charge": -0.21, "angle_from_the_leaving_atom": 130}], "other_changing_bonds": [{"atoms": "O1–H17", "length_ang": 1.358, "bond_order": 0.3}, {"atoms": "Sb3–O4", "length_ang": 2.82, "bond_order": 0.16}, {"atoms": "O4–O5", "length_ang": 1.673, "bond_order": 0.77}, {"atoms": "F6–H17", "length_ang": 1.039, "bond_order": 0.52}, {"atoms": "O8–H22", "length_ang": 1.024, "bond_order": 0.65}, {"atoms": "O9–H22", "length_ang": 1.566, "bond_order": 0.17}]}, "the products' complex"], "barrier_at_25_C_kJ_per_mol": {"ωB97M-V": 103.2, "PBE0-D3(BJ)": 83.9, "r²SCAN-D4": 60.5, "LC-ωPBE-D3(BJ)": 120.4, "ωB97M-V in C-PCM": 106.3}}, "net_reaction": {"about": "That bond's reaction with the neutral reagent, between separate molecules in the continuum with no explicit water, each at 1 mol/L but for water, which is pure. The path's own products may differ from these, as by taking up water. Against eight measured equilibria, ωB97M-V's net reactions are 28 kJ/mol (109%) too favourable for the four in which HF replaces a borate's OH, and 6 (47%) off on average for the rest.", "smiles": "OO + O[SiH2][SbH2] >> O + O[SiH2][O][SbH2]", "free_energy_at_25_C_kJ_per_mol": {"ωB97M-V": -424.4, "PBE0-D3(BJ)": -401.0, "r²SCAN-D4": -414.3, "LC-ωPBE-D3(BJ)": -417.1, "CCSD(T)": -432.7, "ωB97M-V in C-PCM": -415.2}, "energy_without_thermal_terms_by_ωB97M-V_kJ_per_mol": -439.3}, "starts_in_the_search": 6569, "series": ["SiH₂(OH) bound to a dopant, in which what changes is the group that leaves", "SiH₂(OH)–SbH₂ with each etchant"], "structures_ang": {"the separate cluster": ["O -0.702 0.194 1.533", "Si -0.836 0.371 -0.122", "Sb 1.322 -0.188 -1.454", "H -0.374 -0.653 1.872", "H -1.944 -0.478 -0.640", "H -1.207 1.795 -0.306", "H 2.279 0.631 -0.284", "H 1.463 -1.673 -0.599"], "the reactants' complex": ["O 0.924 1.006 1.236", "Si 1.809 2.269 0.604", "Sb 1.100 3.024 -1.781", "O -0.905 -0.473 -2.084", "O 0.113 -1.482 -2.170", "F -1.682 1.237 1.496", "O 1.062 -1.556 0.347", "O -2.364 -0.632 0.229", "O -1.176 -2.673 1.467", "H -0.052 1.134 1.361", "H 3.210 1.782 0.574", "H 1.726 3.441 1.517", "H -0.558 2.820 -1.374", "H 1.208 1.398 -2.341", "H -0.405 0.366 -2.161", "H 0.474 -1.523 -1.238", "H -2.017 0.370 0.910", "H 1.081 -0.626 0.694", "H 1.966 -1.894 0.439", "H -1.860 -0.585 -0.622", "H -2.009 -1.444 0.697", "H -0.288 -2.414 1.120", "H -1.358 -3.544 1.083"], "saddle 1": ["O -0.826 1.356 -1.252", "Si 0.741 1.640 -0.560", "Sb 3.093 0.496 0.264", "O -1.236 1.083 1.392", "O 0.247 0.882 1.006", "F 0.501 -1.471 1.634", "O -1.398 -1.135 -1.619", "O 0.756 -2.377 -0.972", "O -2.699 -1.134 0.592", "H -1.542 1.492 -0.606", "H 0.797 3.072 -0.173", "H 1.355 1.549 -1.937", "H 3.816 1.942 -0.337", "H 3.208 1.069 1.885", "H 1.547 -1.934 -1.320", "H 0.407 -0.505 1.372", "H -1.137 1.504 2.265", "H -1.962 -1.235 -0.762", "H -1.145 -0.141 -1.608", "H 0.768 -2.180 -0.011", "H -0.527 -1.650 -1.434", "H -2.554 -1.919 1.143", "H -2.209 -0.404 1.038"], "the products' complex": ["O -0.249 -3.098 -1.648", "Si 0.391 -1.850 -2.503", "Sb -2.042 -0.845 1.157", "O -1.245 1.339 2.016", "O 1.466 0.745 2.314", "F -2.052 -2.748 0.205", "O 1.588 1.176 -0.368", "O -0.666 2.755 -0.157", "O 1.679 -1.136 -1.776", "H 1.636 0.991 0.608", "H 0.911 -2.462 -3.745", "H -0.651 -0.831 -2.781", "H -0.687 -1.390 2.058", "H -1.051 -0.312 -0.132", "H -1.869 1.769 2.622", "H 0.147 2.232 -0.362", "H -0.924 -2.941 -0.937", "H 0.503 0.932 2.383", "H 2.397 1.667 -0.579", "H 1.546 -0.200 2.518", "H -1.280 2.563 -0.882", "H -1.128 1.950 1.229", "H 1.583 -0.306 -1.240"], "saddle 2": ["O -0.457 1.234 -1.435", "Si 0.908 1.921 -0.655", "Sb 3.084 0.480 -0.415", "O -1.070 1.196 1.435", "O 0.264 0.862 0.977", "F 0.625 -1.380 1.581", "O -1.450 -1.117 -1.310", "O 0.488 -2.654 -0.692", "O -2.798 -0.868 0.863", "H -0.548 1.539 -2.351", "H 0.629 3.101 0.205", "H 1.403 2.640 -1.905", "H 4.016 1.915 -0.595", "H 3.214 0.559 1.296", "H 0.222 -3.578 -0.565", "H 0.435 -0.285 1.266", "H -0.902 1.561 2.322", "H -2.034 -1.099 -0.467", "H -1.029 -0.181 -1.363", "H 0.617 -2.279 0.220", "H -0.683 -1.782 -1.121", "H -2.225 -0.160 1.242", "H -2.709 -1.623 1.466"], "intermediate 1": ["O -0.554 1.215 -1.368", "Si 0.765 1.844 -0.449", "Sb 2.991 0.445 -0.249", "O -1.208 1.072 1.438", "O 0.148 0.758 0.992", "F 0.549 -1.500 1.702", "O -1.340 -1.200 -1.354", "O 0.731 -2.612 -0.765", "O -2.666 -1.183 0.846", "H -0.572 1.564 -2.272", "H 0.464 3.042 0.387", "H 1.336 2.589 -1.663", "H 3.897 1.906 -0.292", "H 3.117 0.360 1.463", "H 1.524 -2.241 -1.187", "H 0.379 -0.531 1.381", "H -1.055 1.400 2.343", "H -1.926 -1.265 -0.514", "H -1.013 -0.219 -1.377", "H 0.795 -2.329 0.175", "H -0.513 -1.782 -1.182", "H -2.243 -0.365 1.201", "H -3.607 -0.969 0.745"], "saddle 3": ["O -0.418 1.142 -1.544", "Si 0.803 1.854 -0.567", "Sb 3.127 0.688 0.295", "O -1.287 1.185 1.263", "O 0.286 0.977 0.876", "F 0.551 -1.327 1.646", "O -1.297 -1.253 -1.412", "O 0.763 -2.642 -0.742", "O -2.633 -1.092 0.755", "H -0.338 1.374 -2.483", "H 0.425 3.204 -0.065", "H 1.671 2.245 -1.757", "H 3.734 2.302 0.304", "H 2.998 0.696 2.011", "H 0.608 -3.598 -0.683", "H 0.447 -0.386 1.303", "H -1.161 1.489 2.178", "H -1.898 -1.257 -0.573", "H -0.935 -0.293 -1.477", "H 0.820 -2.327 0.186", "H -0.495 -1.855 -1.202", "H -2.198 -0.249 1.055", "H -3.571 -0.875 0.633"], "saddle 4": ["O -0.818 0.850 -0.843", "Si 0.527 1.695 -0.129", "Sb 2.876 0.493 -0.107", "O -1.009 1.062 2.215", "O 0.239 0.732 1.524", "F 0.343 -1.653 1.524", "O -0.315 -0.786 -2.548", "O 0.467 -2.686 -0.984", "O -2.608 -0.510 0.628", "H -1.477 0.358 -0.274", "H 0.162 2.938 0.600", "H 0.856 2.314 -1.486", "H 3.610 2.031 -0.346", "H 3.208 0.543 1.579", "H 0.415 -2.332 -0.066", "H 0.293 -0.601 1.523", "H -0.688 1.302 3.102", "H 0.015 -1.574 -1.985", "H -0.557 0.056 -1.768", "H -0.134 -3.447 -1.000", "H 0.429 -0.501 -3.106", "H -3.509 -0.185 0.478", "H -2.324 -0.098 1.468"], "intermediate 2": ["O 3.117 -0.673 0.122", "Si 1.203 0.477 0.114", "Sb -0.015 -1.737 -0.514", "O -0.885 1.648 -1.002", "O -0.176 1.590 0.259", "F -3.910 0.143 1.668", "O -3.477 0.460 -1.107", "O 3.364 -1.961 -2.236", "O -1.936 1.400 2.286", "H 3.158 -1.354 0.813", "H 1.617 0.752 1.508", "H 1.917 1.158 -0.988", "H -1.308 -1.399 0.563", "H 0.825 -2.615 0.701", "H -0.807 2.589 -1.240", "H -1.292 1.453 1.527", "H 3.256 -1.159 -0.737", "H -3.715 0.289 -0.177", "H -2.593 0.875 -1.049", "H 2.460 -2.167 -2.525", "H 3.721 -1.392 -2.937", "H -3.073 0.653 1.942", "H -1.451 0.971 3.009"], "saddle 5": ["O 2.676 -0.660 0.068", "Si 1.426 0.573 0.445", "Sb 1.076 0.794 -2.303", "O -0.030 1.514 0.189", "O -0.713 1.975 1.645", "F 1.659 -2.745 -0.526", "O -1.037 -2.370 -0.939", "O -2.009 -0.056 -0.413", "O -2.847 0.321 1.972", "H 3.381 -0.399 -0.548", "H 2.310 1.600 1.044", "H 0.816 -0.371 1.418", "H 0.582 2.435 -2.429", "H 2.733 1.274 -2.341", "H -0.897 2.901 1.411", "H -2.100 0.974 2.020", "H 2.146 -1.860 -0.284", "H -0.070 -2.474 -0.790", "H -1.173 -2.582 -1.876", "H -1.226 0.586 -0.269", "H -1.615 -0.985 -0.619", "H -2.459 -0.074 0.507", "H -2.630 -0.371 2.616"]}, "run_times": ["search by a learned potential (OrbMol-v2) plus a model of solvation, 2 runs (15 to 23 atoms): 381 to 974 s each on 16 vCPUs (AMD EPYC).", "convergence of saddles, with the descents to their ends, by B3LYP-D4 in C-PCM water, in PySCF, 5 runs (23 atoms): 551 to 691 s each on 8 vCPUs (AMD EPYC, Intel Xeon).", "relaxation of the lowest candidates by B3LYP-D4 in C-PCM water, in PySCF, 4 runs (23 atoms): 303 to 431 s each on 8 vCPUs (AMD EPYC).", "vibrations by B3LYP-D4 in C-PCM water, in PySCF, 9 runs (23 atoms): 433 to 684 s each on 16 vCPUs (AMD EPYC, Intel Xeon).", "def2-TZVPD single points in PySCF, in four functionals in SMD water, and in ωB97M-V also in C-PCM and a vacuum, 14 runs (3 to 23 atoms): 18 to 978 s each on 4 vCPUs (AMD EPYC, Intel Xeon).", "search by a learned potential (OrbMol-v2) plus a model of solvation, 4 runs (3 to 9 atoms): 10 to 190 s each on 4 vCPUs (AMD EPYC).", "relaxation of the lowest candidates by B3LYP-D4 in C-PCM water, in PySCF, 5 runs (3 to 15 atoms): 17 to 129 s each on 4 vCPUs (AMD EPYC).", "vibrations by B3LYP-D4 in C-PCM water, in PySCF, 5 runs (3 to 15 atoms): 7 to 336 s each on 4 vCPUs (AMD EPYC)."]}